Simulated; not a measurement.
{"material": "amorphous Hf₀.₉Lu₀.₁O₁.₉₅ on Si", "family": "amorphous insulators on silicon, germanium and other cubic channels", "design": {"channel": "Si", "host": "Hf", "guest": "Lu", "share": 0.1, "nitrogen": 0}, "what": "band alignment of amorphous Hf₀.₉Lu₀.₁O₁.₉₅ and Si(001), as the mean of 10 stacks", "method": "A stack is periodic, with two abrupt interfaces on Si(001), and has no native oxide, interlayer, hydrogen or fixed charge. The insulator has just enough extra anions to take the electrons of the faces' cut bonds. The insulator was melted and quenched between the faces by the learned potential PET-MAD, with every mass set to 25 u, under restraints that keep the channel whole, its back bonds free of anions, the anions apart and the film unpolarised. Then r²SCAN relaxed it for up to about eight steps at one k-point, with the channel's inner planes held, and lined up the two sides by the potentials at their atoms. The insulator's edges are medians over 6 cells of the glass alone, which PET-MAD quenched and r²SCAN relaxed. They are from PBE0 with 1/ε∞ of exact exchange, in one snapshot of PET-MAD's zero-point and 300 K vibrations. The channel's edges are HSE06's at r²SCAN's lattice, with the valence edge raised as spin–orbit coupling raises r²SCAN's. The code is our DFT code, but for the channel's lattice and spin–orbit shift and the glass's ε∞, which are VASP's. The optical permittivity is from r²SCAN in VASP.", "check_against_measurements": {"summary": "This method failed its check, against internal photoemission from one group on 12 channels and photoemission from seven groups on silicon. Between channels, a change in the insulator's conduction edge over the channel's valence edge was 0.68 eV off (root mean square), where 0.5 was allowed and predicting no change gives 0.70. A change of insulator was 0.69 eV off for electrons, against 0.64, and 0.87 for holes, against 0.92. Without silica, both were about twice as far off as predicting no change. Against internal photoemission, the conduction edges of insulators other than silica lay 0.5 eV too low on silicon, on average, and 0.5 eV too high on germanium. Barriers for holes were 0.7 eV too high on average, and Al₂O₃'s and HfO₂'s on silicon 0.9 to 2.3 eV too high. Nine of the alloy channels weren't compared, SiGe among them. The channel's gap, which the barrier for electrons subtracts, is unchecked, as are the density, the permittivity and the bonds.", "properties": {}}, "caveats": ["The potential feels no long-range field, and it sets where the ions near the interface end up, and so the interface's dipole. Melting eight pairs again in r²SCAN moved their mean barriers by up to 0.7 eV, and the standard errors leave that out.", "A stack has a gap if r²SCAN gives it over 0.3 eV at its one k-point. The others are averaged in, and the mean is unsound if they are the majority.", "By our own rule, a cell is partly crystallised if its cations' strongest Bragg peak is over half a perfect crystal's. Glassy ones have 0.15 to 0.4 of it, and some lie between.", "The hybrid's gaps of these glasses can miss those of real films by about 2 eV either way. Silica's is 9.9 eV against a measured 8.9 (Afanas'ev and Stesmans, 2000)."], "against_photoemission": "This very pair wasn't compared. In the check's HfO₂ on Si, the insulator's conduction edge over the channel's valence edge is 0.65 eV below the median of 3 series of measurements (whose values span 0.1 eV), and the barrier for holes is 1.12 eV above the median of 6 series of measurements (whose values span 0.6 eV). In the check's Hf₀.₉Si₀.₁O₂ on Si, the insulator's conduction edge over the channel's valence edge is 0.25 eV below one group's measured value, and the barrier for holes is 0.63 eV above one group's measured value. This design may miss by another amount.", "percent_of_stacks_with_a_gap": 100.0, "channel_gap_ev": 1.117, "values": {"electron_barrier_ev": 1.432, "hole_barrier_ev": 3.639, "insulator_gap_ev": 6.188, "density_g_cm3": 9.032, "optical_permittivity": 4.056}, "standard_errors_of_sampling": {"electron_barrier_ev": 0.091, "hole_barrier_ev": 0.086, "insulator_gap_ev": 0.048, "density_g_cm3": 0.072, "optical_permittivity": 0.029}, "standard_deviation_between_stacks_ev": 0.249, "with_the_glass_edges_from": {"r2scan": {"electron_barrier_ev": 0.798, "hole_barrier_ev": 2.677}, "hse06": {"electron_barrier_ev": 1.188, "hole_barrier_ev": 3.384}, "dielectric_dependent_pbe0_at_rest": {"electron_barrier_ev": 1.543, "hole_barrier_ev": 3.759}}, "partly_crystallised_but_counted_with_the_rest": {"stacks": "1 of 10", "cells_of_the_glass": "0 of 6"}, "definitions": "The barrier for holes is the channel's valence edge less the insulator's, and that for electrons is the insulator's conduction edge less the channel's. By our own rule, the glass's valence edge passes over one filled level for every 20 anions, which in oxides usually puts it 0.2 to 0.7 eV under the highest, and with nitrogen can put it further. Its conduction edge passes over up to as many empty levels that are spread over fewer than ten atoms.", "run_times": ["r²SCAN and HSE06 on the channel's crystal in our DFT code (8 atoms): 26 s on 16 vCPUs (Intel Xeon).", "melt, quench and vibrations of the glass with PET-MAD, 6 runs (106 atoms): 2,102 to 2,278 s each on 4 vCPUs (AMD EPYC).", "r²SCAN relaxation of the glass in our DFT code, 6 runs (106 atoms): 373 to 878 s each on 16 vCPUs (AMD EPYC, Intel Xeon).", "levels of the glass in our DFT code, once with HSE06 and twice with dielectric-dependent PBE0, 6 runs (106 atoms): 499 to 894 s each on 16 vCPUs (AMD EPYC, Intel Xeon).", "melt and quench of the insulator on the channel with PET-MAD, 10 runs (216 atoms): 891 to 3,690 s each on 16 vCPUs (AMD EPYC).", "r²SCAN relaxation of the stack in our DFT code, 10 runs (216 atoms): 220 to 406 s each on 16 vCPUs (Intel Xeon)."]}